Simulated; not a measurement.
{"formula": "PtTeBr2", "space_group": "P-1", "property": "refractive index and optical absorption", "method": {"name": "r²SCAN+rVV10 by independent particles, moved to HSE06's gap, without excitons, local fields, phonons or spin–orbit coupling", "program": "dft", "known_error": "In our tests on 54 crystals with direct gaps over 1.2 eV, it missed the refractive index measured below the gap by 3% on average, while Abbe numbers were about a quarter too high, and absorption near the edge was often only half the measured."}, "notes": ["Local fields would lower the index and the absorption most for light polarised perpendicular to its layers. In our tests on four layered semiconductors, that index less the one within the layers was 0.2 to 0.6 too high, so a large birefringence may be half the real one, and a small one many times too small or of the wrong sign. If p, d or f levels of Pt and Te form a band edge, spin–orbit coupling mixes them, which can brighten a weak or forbidden transition, though not one that parity forbids, and can shrink the spread between polarisations.", "The onsets share the error of HSE06's gap. In our tests on nine compounds of Pd, Pt or Ir without moments, none an oxide, fluoride or chloride, HSE06 missed the measured gap by 0.3 eV on average, either way.", "Coordinates of k are in the reciprocal axes of the conventional cell."], "caution": "Some of these results are doubtful; see the notes after them.", "values": {"refractive_index_at_long_wavelengths": 3.29, "electronic_permittivity": 10.8, "refractive_index_at_589_nm": 4.52, "refractive_index_at_589_nm_by_polarisation": {"at 32° from c": 3.66, "at 51° from b": 4.5, "at 40° from a": 5.27}, "birefringence_at_long_wavelengths": 0.68, "birefringence_at_589_nm": 1.614, "abbe_number": null, "onset_of_direct_absorption_at_1_per_μm_eV": 1.57, "onset_above_band_gap_eV": 0.4, "onset_of_direct_absorption_at_10_per_μm_eV": 2.0, "direct_absorption_at_589_nm_per_μm": 19, "efficiency_of_an_ideal_solar_cell_0.5_μm_thick_by_direct_absorption_percent": 21.0}, "structure": {"cell": {"a": 4.01, "b": 6.893, "c": 8.192, "alpha": 72.47, "beta": 84.85, "gamma": 84.32}, "sites": [["Pt", "2i", 0.2262, 0.2445, 0.4967], ["Te", "2i", 0.3099, 0.9891, 0.3215], ["Br", "2i", 0.1777, 0.4796, 0.6891], ["Br", "2i", 0.3057, 0.7855, 0.9368]], "relaxed_in": "r²SCAN+rVV10", "starting_structure": "a calculated one from the Open Quantum Materials Database"}, "ground_state": {"method": "r²SCAN+rVV10", "program": "dft", "energy_above_hull_meV_per_atom": 3, "magnetic_order": "none"}, "notes_on_the_results": {"notes": ["Every transition is moved up by 0.48 eV, which makes the least direct gap 1.52 eV, as in HSE06. The band gap in HSE06 is 1.18 eV, and without phonons nothing is absorbed between the two.", "The transition across r²SCAN+rVV10's least direct gap, at the zone-boundary point k = (0.5, 0, 0), is weak: its Kane energy 2|p|²/m is 0.87 eV, as a mean over polarisations. The first transition at that point whose mean Kane energy is 1 eV or more lies 0.72 eV higher.", "Some polarisation reaches 1 per μm at 1.52 eV, and at 1.87 eV all of them do, a spread of 0.35 eV. The first polarisation lies at 22° from b and the last at 43° from c, 85° apart.", "Up to 9 eV, the mean ε₂, smoothed by 0.1 eV, has peaks of 17 at 3.3 eV and 6.6 at 6.8 eV.", "Light of 589 nm lies above the direct gap, so the index there is the real part of a complex one, which we haven't tested and which can change fast with the wavelength. The mean index doesn't rise from 656 nm to 486, where it is 4.28 and 4.16, so it has no Abbe number.", "Sunlight (AM1.5G) offers 41.2 mA/cm² above the band gap of 1.18 eV, of which a film 500 nm thick on a mirror, with no reflection at its front, absorbs 26.2 by direct transitions. With only the radiative loss of a perfect absorber with that gap, a film's efficiency would be 21.0%. With so indirect a gap a real film also absorbs with a phonon's help, as silicon does, and could be far more efficient.", "Spin–orbit coupling, which is left out, narrows the least direct gap by 0.06 eV, and may move the onsets by as much.", "The remaining notes are on the crystal's structure and ground state.", "In our tests on compounds of Rh, Ir, Pd, Pt or Au with oxygen or a halogen, so narrow a gap in r²SCAN+rVV10 was typically 45 to 65% narrower than HSE06's, which may itself be too wide."]}, "run_times": {"this_property": ["HSE06 single point with band energies (8 atoms, 72 k-points, bands at 6 k-points): 23 s on 16 vCPUs (AMD EPYC).", "HSE06 single point (8 atoms, 72 k-points): 13 s on 16 vCPUs (AMD EPYC).", "r²SCAN+rVV10 single point with independent-particle optics (8 atoms, 160 k-points, 80-point k-mesh for the optics, 97 bands, k·p interpolation between the k-points): 14 s on 16 vCPUs (AMD EPYC).", "r²SCAN+rVV10 single point with independent-particle optics (8 atoms, 160 k-points, 1 k-point for the optics, 23 empty bands): 26 s on 16 vCPUs (Intel Xeon).", "Together these used 20 vCPU-minutes."]}}